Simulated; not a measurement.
{"title": "On α-AlF₃(01-12) at its fivefold site, Si(CH₃)₃(NMe₂) hands one NMe₂ to one Al atom, and leaves with one of the surface's halogen atoms", "sort": "barrier of a ligand exchange", "process": "A model of a step in thermal atomic layer etching. Materials and reagents are varied systematically, so this pair needn't be a known or workable etch.", "equation": "F* + Si(CH₃)₃(NMe₂) → NMe₂* + SiF(CH₃)₃", "notation": "A star marks what is bound to the surface. Each gas is the one written molecule, though some would condense or form dimers, as those of Al and Ga do strongly. NMe₂ is dimethylamide.", "surface": "α-AlF₃(01-12) at its fivefold site. The reacting atom is one of the top Al atoms, chosen for its low coordination. It starts with 5 F as neighbours, of which no F is terminal. Only paths that hand the ligand to that atom were searched.", "series": [{"series": "On fluorides and fluorinated surfaces, Si(CH₃)₃(NMe₂) hands one NMe₂ to a metal atom, and leaves with one of the surface's halogen atoms", "what_changes": "the surface", "here": "α-AlF₃(01-12) at its fivefold site"}, {"series": "On surfaces of AlF₃, Si(CH₃)₃(NMe₂) hands one NMe₂ to a metal atom, and leaves with one of the surface's halogen atoms", "what_changes": "the face or the site", "here": "α-AlF₃(01-12) at its fivefold site"}, {"series": "On the fivefold site of the (01-12) face of a trifluoride of corner-sharing octahedra, Si(CH₃)₃(NMe₂) hands one NMe₂ to a metal atom, and leaves with one of the surface's halogen atoms", "what_changes": "the compound", "here": "AlF₃"}, {"series": "On α-AlF₃(01-12) at its fivefold site, a reagent hands one NMe₂ to one Al atom, and leaves with one of the surface's halogen atoms", "what_changes": "the reagent", "here": "Si(CH₃)₃(NMe₂)"}, {"series": "On α-AlF₃(01-12) at its fivefold site, Si(CH₃)₃L hands one L to one Al atom, and leaves with one of the surface's halogen atoms", "what_changes": "the ligand L", "here": "NMe₂"}], "method": {"slab": "The slab was cut from the crystal, at r²SCAN+rVV10's lattice, as a stoichiometric and nonpolar one whose ending the learned potential PET-MAD chose. Both its sides were relaxed in r²SCAN+rVV10 before its lowest atoms were held. For this record DFT relaxed all but the 56 held atoms of the slab's 192 (Al₄₈F₁₄₄), in a periodic cell of 13.87 by 13.87 Å at 88° (1.92 nm²) that is 27.5 Å high.", "dft": "Plane-wave PAW DFT, with a cutoff of 570 eV (around which the plane waves fade out), the Γ point alone, Gaussian smearing of 0.02 eV and a dipole correction. Each gas is one molecule in a box, at the same cutoff. Structures were converged on r²SCAN+rVV10's own forces, to 0.03 eV/Å unless a doubt says otherwise, by our optimiser, in which a learned potential only chooses the next point. Each energy is then a single point with a search for lower electronic states, magnetic ones included. The values in HSE06-D3(BJ), rev-vdW-DF2, RPBE and ωB97M-V are such single points on r²SCAN+rVV10's structures, and not those methods' own minima or saddles. RPBE has no dispersion term, so can put a state that dispersion binds, as it does a large adsorbed molecule, far too high.", "search": "Paths were searched with the potential PET-MAD (PET-MAD-S 1.6, learned from r²SCAN without spin), with D3(BJ) added. From 16 choices of reacting atoms it relaxed 217 poses with the bonds half made, tried to climb from 38 of them to saddles, and drove the bonds from 20 other starts, and found 27 paths, repeats included. The choices were of these sorts: Si goes to a terminal F that isn't bonded to that Al atom; Si goes to a bridging F of the same Al atom; Si goes to a bridging F that isn't bonded to that Al atom. 5 of the lowest paths were then tried in DFT. The record gives one that runs downhill from the gas if there is one, and otherwise the lowest, preferring those without side reactions. Each saddle has a negative curvature in DFT, and was followed down on both sides. A lower path, or another reaction altogether, may exist. Any barrier between the gas and the path's start wasn't searched for in DFT. Where a path's products lie above its saddle, it was ranked mostly by their energy in the potential. The potential also searched for deeper bound states, from about 30 starts in which the ligand had already passed. In r²SCAN+rVV10, none had a rise to the products over 0.1 eV above the path's largest.", "zero_point_terms": "They are harmonic, from the vibrations of 19 atoms at and around the reacting bonds, with all the others held. None is given for a value whose free molecule isn't wholly among those atoms.", "warnings": "The optimiser's points go through the program's interface for dynamics, which can warn of a trajectory's energy whenever the search jumps to an unrelated structure. A real change of electronic state at a given structure shows against its single point, and is then listed as a doubt."}, "known_errors": ["This sort missed our check against the temperatures at which chlorosilanes begin to exchange Cl for F on fluoride powders, which tests only an order. Over 14 cases, the path's highest point over the free reagent in r²SCAN+rVV10 put 16 of 22 like pairs (73%) in the measured order, where the mark was 75% and chance gives 50%. No other reagent or sort of surface was tested. Si(CH₃)₄, which doesn't react, lay above SiCl₄ on 5 of the 5 fluorides that have both values, where the mark was 5 of 6. No single step's measured barrier was found.", "A search with twice the effort and another seed led DFT to a highest saddle or a product over 0.1 eV lower in 8 of 28 repeated cases (by up to 1.19 eV), and to another sort of outcome in 3. On bare oxides alone, it found a lower one in 4 of 7. A finer k-mesh changed 14 cases' energies by 0.003 eV on average (0.4% of their mean size), and by at most 0.01.", "Molecules and crystals passed our check of the changes between like cases, against measured or tabulated enthalpies, which include the vibrations that these energies lack. r²SCAN+rVV10's mean errors, with their shares of the enthalpies' mean size, were 0.17 eV (5%) for 19 sublimations of halides, 0.10 eV (9%) for 13 gaseous dimers and adducts, 0.31 eV (33%) for 9 gas reactions that each exchange two to four F for Cl (half of it from InF₃ alone) and 0.33 eV (35%) for 4 reactions that form gaseous acetylacetonates. In the first two groups its values mostly lie above the enthalpies. On r²SCAN+rVV10's structures the four shares were 4, 8, 50 and 52% in HSE06-D3(BJ); 11, 10, 39 and 46% in rev-vdW-DF2; 43, 42, 41 and 53% in RPBE; 4, 5, 35 and 24% in ωB97M-V.", "Energies are electronic ones, extrapolated to no smearing, with no zero-point, thermal or entropy terms and no spin–orbit coupling. They hold for this slab and coverage, and the slab's size wasn't varied for this case."], "doubts": ["Some of these results are doubtful; see the notes after them."], "reacting_bonds": {"site_and_mechanism": "Si goes to a terminal F that isn't bonded to that Al atom", "bonds_to_form": ["N206–Al16", "Si193–F178"], "bonds_to_break": ["Si193–N206"], "bonds_free_to_break_or_stay": ["F178–Al18"]}, "outcome": "One saddle was found on the path. The step's largest rise is from the path's start to the products apart.", "values": [{"quantity": "barrier", "definition": "The energy of the saddle less that of the path's start.", "eV": {"r²SCAN+rVV10": 1.46, "HSE06-D3(BJ)": 1.49, "rev-vdW-DF2": 1.37, "RPBE": 1.3, "ωB97M-V": 1.5}, "agreement": "The slab's 4 methods with dispersion span 0.13 eV, or 9% of r²SCAN+rVV10's value.", "zero_point_term_to_add_eV": {"r²SCAN+rVV10": -0.02}}, {"quantity": "saddle's energy from the gas", "definition": "The energy of the saddle less that of the reactants apart. It's negative where the saddle lies below the gas's level.", "eV": {"r²SCAN+rVV10": -0.1, "HSE06-D3(BJ)": 0.15, "rev-vdW-DF2": 0.17, "RPBE": 1.85, "ωB97M-V": -0.07}, "agreement": "The slab's 4 methods with dispersion disagree on the sign, and span 0.27 eV. RPBE, without dispersion, has the opposite sign to r²SCAN+rVV10."}, {"quantity": "reverse barrier", "definition": "The energy of the saddle less that of the path's end.", "eV": {"r²SCAN+rVV10": 0.54, "HSE06-D3(BJ)": 0.64, "rev-vdW-DF2": 0.52, "RPBE": 0.74, "ωB97M-V": 0.58}, "agreement": "The slab's 4 methods with dispersion span 0.12 eV, or 22% of r²SCAN+rVV10's value.", "zero_point_term_to_add_eV": {"r²SCAN+rVV10": -0.02}}, {"quantity": "largest rise", "definition": "Each method's own largest rise from one state to a later one, between the reactants and the products, among the states that it calculated. In r²SCAN+rVV10 it's from the path's start to the products apart.", "eV": {"r²SCAN+rVV10": 2.6, "HSE06-D3(BJ)": 2.41, "rev-vdW-DF2": 2.23, "RPBE": 1.85, "ωB97M-V": 2.59}, "agreement": "The slab's 4 methods with dispersion span 0.37 eV, or 14% of r²SCAN+rVV10's value."}, {"quantity": "adsorption energy", "definition": "The energy of the path's start less that of the reactants apart. It's negative where the gas binds, before it reacts. Only places near the reacting sites were searched.", "eV": {"r²SCAN+rVV10": -1.56, "HSE06-D3(BJ)": -1.34, "rev-vdW-DF2": -1.19, "RPBE": 0.55, "ωB97M-V": -1.56}, "agreement": "The slab's 4 methods with dispersion agree on the sign, and span 0.37 eV, or 24% of r²SCAN+rVV10's value. RPBE, without dispersion, has the opposite sign to r²SCAN+rVV10."}, {"quantity": "reaction energy", "definition": "The energy of the products apart less that of the reactants apart. It's negative where the step releases energy. The surface after was relaxed from this path's end, and may not be in its lowest form.", "eV": {"r²SCAN+rVV10": 1.04, "HSE06-D3(BJ)": 1.07, "rev-vdW-DF2": 1.04, "RPBE": 1.32, "ωB97M-V": 1.02}, "agreement": "The slab's 4 methods with dispersion agree on the sign, and span 0.05 eV, or 5% of r²SCAN+rVV10's value. RPBE, without dispersion, has the same sign as r²SCAN+rVV10."}, {"quantity": "reaction energy before anything leaves", "definition": "The energy of the path's end less that of the reactants apart.", "eV": {"r²SCAN+rVV10": -0.65, "HSE06-D3(BJ)": -0.49, "rev-vdW-DF2": -0.35, "RPBE": 1.11, "ωB97M-V": -0.65}, "agreement": "The slab's 4 methods with dispersion agree on the sign, and span 0.30 eV, or 46% of r²SCAN+rVV10's value. RPBE, without dispersion, has the opposite sign to r²SCAN+rVV10."}, {"quantity": "desorption energy of what leaves", "definition": "The energy of the products apart less that of the path's end. It includes the surface's relaxation afterwards, and no barrier to it was searched for.", "eV": {"r²SCAN+rVV10": 1.69, "HSE06-D3(BJ)": 1.56, "rev-vdW-DF2": 1.39, "RPBE": 0.21, "ωB97M-V": 1.67}, "agreement": "The slab's 4 methods with dispersion agree on the sign, and span 0.30 eV, or 18% of r²SCAN+rVV10's value. RPBE, without dispersion, has the same sign as r²SCAN+rVV10."}, {"quantity": "reaction energy once the surface has settled", "definition": "The same equation's energy, with the surface after in the lowest form that a separate search found for the ligand on that atom. It was relaxed by DFT, at a cutoff of 570 eV throughout, and no path to it was calculated. This record's doubts don't cover that form.", "eV": {"r²SCAN+rVV10": 0.11, "rev-vdW-DF2": 0.14, "RPBE": 0.64, "HSE06-D3(BJ)": 0.2, "ωB97M-V": 0.07}, "agreement": "The slab's 4 methods with dispersion agree on the sign, and span 0.13 eV, or 118% of r²SCAN+rVV10's value. RPBE, without dispersion, has the same sign as r²SCAN+rVV10."}], "notes": ["No rate is given, since the barrier or the vibrations that were calculated don't support one."], "states": {"about": "All of these are r²SCAN+rVV10's, unless a key names another method. An atom's number is its place in the cell, and a bonded neighbour is any atom within about 1.3 times the sum of the covalent radii, which at a saddle can be a mere contact. Energies count from the surface before the step, with any arriving gas far away. An imaginary wavenumber is from DFT's curvature along a direction that the optimiser's model gave, so its size is a lower limit. A slab's gap and edges are those of the whole thin slab at its k-points, surface states and underside included, so they aren't the material's own. Where a molecule has no bound empty level, its LUMO is a state of its box. The dipole is the whole cell's, and is positive where its positive end is on top.", "in_order": [{"state": "the surface before the step", "is": "a minimum", "lengths_Å": {"F178–Al18": 1.66}, "bonded_neighbours_Å": {"Al16": "F102 1.73, F103 1.75, F101 1.76, F100 1.76, F104 1.76", "Al18": "F178 1.66, F65 1.83, F117 1.84, F105 1.85, F104 1.86, F61 1.90", "F178": "Al18 1.66"}, "bader_charges_e": {"Al16": 2.66, "Al18": 2.66, "F178": -0.87}, "gap_eV": {"r²SCAN+rVV10": 6.76, "HSE06-D3(BJ)": 8.19}, "band_edges_from_the_vacuum_eV": {"r²SCAN+rVV10": {"highest_filled": -10.18, "lowest_empty": -3.42}, "HSE06-D3(BJ)": {"highest_filled": -11.36, "lowest_empty": -3.17}}, "dipole_e_Å": 0.0}, {"state": "the arriving gas", "is": "a molecule of SiC₅H₁₅N", "lengths_Å": {"Si193–N206": 1.74}, "bonded_neighbours_Å": {"Si193": "N206 1.74, C202 1.87, C198 1.87, C194 1.88", "N206": "C208 1.45, C207 1.45, Si193 1.74"}, "bader_charges_e": {"Si193": 3.02, "N206": -1.51}, "homo_lumo_gap_eV": {"r²SCAN+rVV10": 4.76, "HSE06-D3(BJ)": 5.12}}, {"state": "the path's start", "is": "a minimum", "energy_eV": -1.56, "lengths_Å": {"N206–Al16": 2.09, "Si193–F178": 4.05, "Si193–N206": 1.86, "F178–Al18": 1.67}, "bonded_neighbours_Å": {"Al16": "F101 1.79, F103 1.80, F104 1.81, F100 1.82, F102 1.94, N206 2.09", "Al18": "F178 1.67, F104 1.81, F117 1.83, F105 1.85, F65 1.85, F61 1.90", "F178": "Al18 1.67", "Si193": "C202 1.86, C194 1.87, C198 1.87, N206 1.86", "N206": "C207 1.50, C208 1.51, Si193 1.86, Al16 2.09"}, "bader_charges_e": {"Al16": 2.64, "Al18": 2.66, "F178": -0.87, "Si193": 2.96, "N206": -1.55, "sum over the atoms from the gas": 0.1}, "gap_eV": {"r²SCAN+rVV10": 5.5, "HSE06-D3(BJ)": 6.39}, "dipole_e_Å": 1.06}, {"state": "the saddle", "is": "a saddle", "energy_eV": -0.1, "lengths_Å": {"N206–Al16": 1.93, "Si193–F178": 1.83, "Si193–N206": 2.77, "F178–Al18": 1.77}, "angles_deg": {"Si193–N206–Al16": 120, "N206–Si193–F178": 68, "Al18–F178–Si193": 154}, "imaginary_wavenumber_per_cm": 131, "bonded_neighbours_Å": {"Al16": "F103 1.80, F101 1.81, F100 1.83, F104 1.84, F102 1.99, N206 1.93", "Al18": "F104 1.76, F178 1.77, F61 1.82, F105 1.82, F117 1.83, F65 1.83", "F178": "Al18 1.77, Si193 1.83", "Si193": "F178 1.83, C194 1.85, C198 1.86, C202 1.89", "N206": "C207 1.47, C208 1.47, Al16 1.93"}, "bader_charges_e": {"Al16": 2.63, "Al18": 2.66, "F178": -0.92, "Si193": 2.91, "N206": -1.36}, "gap_eV": {"r²SCAN+rVV10": 3.32, "HSE06-D3(BJ)": 4.19}, "dipole_e_Å": 1.18}, {"state": "the path's end", "is": "a minimum", "energy_eV": -0.65, "lengths_Å": {"N206–Al16": 1.82, "Si193–F178": 1.73, "Si193–N206": 4.18, "F178–Al18": 1.86}, "bonded_neighbours_Å": {"Al16": "F101 1.81, F103 1.82, F100 1.84, F104 1.88, F102 2.00, N206 1.82", "Al18": "F104 1.74, F105 1.82, F65 1.82, F117 1.82, F61 1.83, F178 1.86", "F178": "Si193 1.73, Al18 1.86", "Si193": "F178 1.73, C194 1.83, C198 1.85, C202 1.85", "N206": "C207 1.44, C208 1.45, Al16 1.82"}, "bader_charges_e": {"Al16": 2.63, "Al18": 2.66, "F178": -0.9, "Si193": 3.02, "N206": -1.44}, "gap_eV": {"r²SCAN+rVV10": 2.03, "HSE06-D3(BJ)": 2.98}, "dipole_e_Å": 1.31}, {"state": "the surface after the step", "is": "a minimum", "lengths_Å": {"N206–Al16": 1.82}, "bonded_neighbours_Å": {"Al16": "F103 1.81, F101 1.81, F100 1.83, F104 1.91, F102 2.00, N206 1.82", "Al18": "F104 1.72, F61 1.75, F65 1.79, F105 1.79, F117 1.80", "N206": "C207 1.45, C208 1.46, Al16 1.82"}, "bader_charges_e": {"Al16": 2.63, "Al18": 2.65, "N206": -1.46}, "gap_eV": {"r²SCAN+rVV10": 1.76, "HSE06-D3(BJ)": 2.66}, "band_edges_from_the_vacuum_eV": {"r²SCAN+rVV10": {"highest_filled": -5.11, "lowest_empty": -3.34}, "HSE06-D3(BJ)": {"highest_filled": -5.78, "lowest_empty": -3.11}}, "dipole_e_Å": 0.33}, {"state": "the leaving gas", "is": "a molecule of SiC₃H₉F", "lengths_Å": {"Si193–F178": 1.61}, "bonded_neighbours_Å": {"F178": "Si193 1.61", "Si193": "F178 1.61, C194 1.86, C202 1.86, C198 1.86"}, "bader_charges_e": {"F178": -0.88, "Si193": 3.06}, "homo_lumo_gap_eV": {"r²SCAN+rVV10": 7.31, "HSE06-D3(BJ)": 7.62}}]}, "structures": {"about": "Positions in Å of the reacting groups and the atoms that hold them, with the vacuum along +z. The minima and saddles are r²SCAN+rVV10's. The slab is periodic in its plane, so two bonded atoms may be printed a cell apart.", "the path's start": "Al16 10.94 3.89 15.02; Al18 10.80 0.36 14.95; F61 11.08 0.05 13.10; F65 12.62 0.08 15.14; F100 12.71 4.10 14.67; F101 10.70 5.66 15.05; F102 10.65 4.06 13.11; F103 9.16 3.62 15.16; F104 11.16 2.12 14.73; F105 9.04 0.65 14.44; F117 10.50 -1.44 15.05; F178 10.41 0.47 16.57; Si193 9.69 4.11 18.18; C194 8.82 5.71 17.75; H195 7.80 5.67 18.11; H196 9.33 6.56 18.22; H197 8.79 5.89 16.68; C198 10.24 4.27 19.96; H199 9.33 4.31 20.56; H200 10.81 3.41 20.32; H201 10.80 5.18 20.17; C202 8.69 2.55 18.07; H203 9.11 1.79 18.73; H204 7.67 2.77 18.40; H205 8.64 2.12 17.08; N206 11.18 3.98 17.09; C207 11.97 2.79 17.58; C208 11.97 5.21 17.45; H209 11.38 1.89 17.49; H210 12.25 2.95 18.62; H211 12.89 2.70 17.01; H212 11.35 6.09 17.40; H213 12.36 5.09 18.47; H214 12.83 5.32 16.80", "the saddle": "Al16 10.96 3.76 14.99; Al18 10.86 0.36 14.78; F61 11.10 -0.08 13.03; F65 12.63 0.09 15.12; F100 12.72 4.06 14.58; F101 10.75 5.56 15.06; F102 10.65 4.07 13.05; F103 9.18 3.51 15.01; F104 11.23 2.04 14.42; F105 9.08 0.63 14.45; F117 10.52 -1.40 15.14; F178 10.57 0.75 16.49; Si193 9.53 1.26 17.90; C194 8.67 2.63 18.80; H195 7.91 2.10 19.38; H196 9.31 3.16 19.51; H197 8.16 3.35 18.16; C198 10.56 0.27 19.09; H199 10.16 0.37 20.10; H200 10.55 -0.78 18.81; H201 11.60 0.60 19.11; C202 8.07 0.25 17.26; H203 7.63 -0.28 18.11; H204 7.26 0.90 16.92; H205 8.32 -0.55 16.57; N206 11.01 3.38 16.88; C207 12.24 2.88 17.53; C208 10.64 4.60 17.62; H209 12.59 1.96 17.06; H210 12.04 2.66 18.58; H211 13.05 3.61 17.51; H212 9.66 4.97 17.31; H213 10.62 4.41 18.69; H214 11.37 5.41 17.46", "the path's end": "Al16 10.98 3.82 15.01; Al18 10.87 0.34 14.83; F61 11.07 -0.05 13.06; F65 12.64 0.06 15.15; F100 12.72 4.06 14.46; F101 10.71 5.61 15.02; F102 10.65 4.05 13.05; F103 9.19 3.52 14.98; F104 11.21 2.01 14.54; F105 9.08 0.60 14.61; F117 10.52 -1.43 15.12; F178 10.60 0.48 16.67; Si193 9.67 -0.16 17.98; C194 10.11 0.79 19.48; H195 9.49 0.40 20.30; H196 11.15 0.68 19.77; H197 9.89 1.85 19.37; C198 10.16 -1.94 18.06; H199 10.01 -2.31 19.08; H200 9.56 -2.57 17.41; H201 11.22 -2.08 17.84; C202 7.94 0.17 17.43; H203 7.24 0.01 18.26; H204 7.82 1.21 17.12; H205 7.62 -0.57 16.69; N206 11.12 3.57 16.81; C207 12.18 2.94 17.55; C208 10.42 4.50 17.67; H209 12.72 2.21 16.95; H210 11.79 2.41 18.42; H211 12.93 3.65 17.93; H212 9.53 4.92 17.19; H213 10.06 4.00 18.59; H214 11.05 5.35 18.00"}, "notes_on_the_results": {"doubts": ["This path leaves the surface 0.93 eV above its lowest form, so its reaction energy, and any rise to its products, overstate what the exchange has to cost."]}, "run_times": ["search for a molecule's low forms with the learned potential OrbMol-v2, 2 runs (14 to 22 atoms): 22 to 108 s each on 8 vCPUs (AMD EPYC).", "search for the step's paths with the learned potential PET-MAD and D3(BJ) (214 atoms): 6,466 s on 16 vCPUs (Intel Xeon).", "r²SCAN+rVV10 relaxation, with the learned potential PET-MAD choosing the steps, 10 runs (192 to 214 atoms): 77 to 392 s each on 16 vCPUs (AMD EPYC, Intel Xeon).", "r²SCAN+rVV10 single point, with a search for lower electronic states, 13 runs (192 to 214 atoms): 75 to 738 s each on 16 vCPUs (AMD EPYC, Intel Xeon).", "r²SCAN+rVV10 relaxation of a molecule in the DFT code, with the learned potential PET-MAD choosing the steps, 3 runs (14 to 22 atoms): 24 to 84 s each on 8 vCPUs (AMD EPYC, Intel Xeon).", "r²SCAN+rVV10 single point of a molecule in the DFT code, with a search for lower electronic states, 5 runs (14 to 22 atoms): 28 to 99 s each on 8 vCPUs (AMD EPYC, Intel Xeon).", "r²SCAN+rVV10 search for saddles and their ends in the DFT code, with the learned potential PET-MAD choosing the steps (214 atoms): 6,136 s on 16 vCPUs (Intel Xeon).", "rev-vdW-DF2 single point of a molecule in the DFT code, with a search for lower electronic states, 4 runs (14 to 22 atoms): 25 to 85 s each on 8 vCPUs (AMD EPYC, Intel Xeon).", "RPBE single point of a molecule in the DFT code, with a search for lower electronic states, 4 runs (14 to 22 atoms): 15 to 38 s each on 8 vCPUs (AMD EPYC).", "HSE06-D3(BJ) single point of a molecule in the DFT code, with a search for lower electronic states, 2 runs (22 atoms): 17 to 21 s each on one H200.", "ωB97M-V single point of a molecule in the DFT code, with a search for lower electronic states, 3 runs (14 to 22 atoms): 18 to 19 s each on one H200.", "HSE06-D3(BJ) single point of a molecule in the DFT code, with a search for lower electronic states, 2 runs (14 atoms): 38 to 64 s each on 8 vCPUs (AMD EPYC).", "ωB97M-V single point of a molecule in the DFT code, with a search for lower electronic states (14 atoms): 276 s on 8 vCPUs (Intel Xeon).", "rev-vdW-DF2 single point, with a search for lower electronic states, 3 runs (192 to 200 atoms): 48 to 201 s each on 16 vCPUs (AMD EPYC, AMD EPYC 9755).", "RPBE single point, with a search for lower electronic states, 3 runs (192 to 200 atoms): 39 to 105 s each on 16 vCPUs (AMD EPYC, Intel Xeon).", "HSE06-D3(BJ) single point, with a search for lower electronic states (192 atoms): 21 s on one H100.", "ωB97M-V single point, with a search for lower electronic states, 2 runs (192 atoms): 36 to 45 s each on one H200.", "rev-vdW-DF2 single points on 4 structures in the DFT code, with a search for lower electronic states (214 atoms): 769 s on 16 vCPUs (Intel Xeon).", "RPBE single points on 4 structures in the DFT code, with a search for lower electronic states (214 atoms): 465 s on 16 vCPUs (Intel Xeon).", "HSE06-D3(BJ) single points on 4 structures in the DFT code, with a search for lower electronic states (214 atoms): 97 s on one H100.", "ωB97M-V single points on 4 structures in the DFT code, with a search for lower electronic states (214 atoms): 200 s on one H100.", "r²SCAN+rVV10 force constants by finite differences in the DFT code, 5 runs (192 to 214 atoms): 898 to 5,097 s each on 16 vCPUs (AMD EPYC, AMD EPYC 9755, Intel Xeon).", "r²SCAN+rVV10 force constants by finite differences in the DFT code, 2 runs (14 to 22 atoms): 246 to 302 s each on 8 vCPUs (AMD EPYC).", "search for bound states with the learned potential PET-MAD and D3(BJ) (214 atoms): 463 s on 16 vCPUs (Intel Xeon).", "HSE06-D3(BJ) single point, with a search for lower electronic states (192 atoms): 16 s on one H200.", "search for low forms with the learned potential PET-MAD and D3(BJ) (200 atoms): 2,092 s on 16 vCPUs (Intel Xeon).", "HSE06-D3(BJ) single point, with a search for lower electronic states (200 atoms): 511 s on 16 vCPUs (AMD EPYC).", "a run of the DFT code that needed more memory (200 atoms): 679 s on 16 vCPUs (AMD EPYC).", "ωB97M-V single point, with a search for lower electronic states (200 atoms): 2,201 s on 32 vCPUs (AMD EPYC 9755).", "r²SCAN+rVV10 relaxation of a molecule in the DFT code, with the learned potential OrbMol-v2 choosing the steps, 2 runs (14 to 22 atoms): 19 to 61 s each on 16 vCPUs (AMD EPYC).", "a run of the DFT code that needed more memory (14 atoms): 55 s on 8 vCPUs (AMD EPYC)."]}